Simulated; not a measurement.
{"title": "CH₃* → CH₃(g), at a surface Ga atom on GaP(110)", "sort": "desorption of a radical", "process": "epitaxy on GaP from the vapour, or its doping, pretreatment or contamination", "equation": "CH₃* → CH₃(g)", "surface": "GaP(110): unreconstructed, and the face of cleavage rather than the usual one of growth. It is clean but for the reacting site. The site is two bonded surface atoms (Ga and P), of which the first bears CH₃ and the second nothing. The step takes place at the first of those two atoms. In the equation, * marks a group on the surface.", "series": [{"series": "desorption of a radical, as the crystal changes (reaction: CH₃* → CH₃(g); face: (110); cover of the other sites: none; other atom's group: nothing)", "what_changes": "the crystal", "here": "GaP, at a surface Ga atom"}, {"series": "desorption of a radical, as the face changes (reaction: CH₃* → CH₃(g); crystal: GaP; cover of the other sites: none; other atom's group: nothing; at a surface Ga atom)", "what_changes": "the face", "here": "(110)"}, {"series": "desorption of a radical, as the reaction changes (crystal: GaP; face: (110); cover of the other sites: none; other atom's group: nothing; at a surface Ga atom)", "what_changes": "the reaction", "here": "CH₃* → CH₃(g)"}], "method": {"slab": "The slab has 5 atomic layers, and was built at the bulk's r²SCAN+rVV10 lattice constants. Its lowest layer is held, as is the underside's ending of H. The top's reconstruction and cover were chosen, and weren't tested against others. For this record DFT relaxed all but the 24 held atoms of the slab's 76 (Ga₃₀P₃₀CH₁₅), in a periodic cell of 11.53 by 10.87 Å at 90° (1.25 nm²) that is 25 Å high.", "dft": "Plane-wave PAW DFT in our DFT code, with a cutoff of 510 eV (around which the plane waves fade out), a 2×2 mesh of k-points shifted from Γ by 0.5 and 0.5 of a step, Gaussian smearing of 0.02 eV and a dipole correction. Each gas is one molecule in a box, at the same cutoff. Structures were converged on r²SCAN+rVV10's own forces, to 0.03 eV/Å unless a doubt says otherwise, by our optimiser, in which a learned potential only chooses the next point. Each energy is then a single point with a search for lower electronic states, magnetic ones included. The values in HSE06-D3(BJ), rev-vdW-DF2, RPBE and ωB97M-V are such single points on r²SCAN+rVV10's structures, and not those methods' own minima or saddles. RPBE has no dispersion term, so can put a state that dispersion binds, as it does a large adsorbed molecule, far too high.", "search": "Where a state's sites or forms were searched, that was done with the potential PET-MAD (PET-MAD-S 1.6, learned from r²SCAN without spin), with D3(BJ) added. DFT relaxed the lowest few, and its lowest is given, passing over any that were seen to have split or swapped atoms. A lower form may exist.", "warnings": "The optimiser's points go through the program's interface for dynamics, which can warn of a trajectory's energy whenever the search jumps to an unrelated structure. A real change of electronic state at a given structure shows against its single point, and is then listed as a doubt."}, "known_errors": ["Too few measurements were found to check this sort of step. Against the measured barrier to methyl's desorption from GaAs(001), whose face and coverage needn't be ours, r²SCAN+rVV10 was 0.37 eV too low (19% of its size). On the same structures the error was 0.26 eV (13%) in HSE06-D3(BJ), 0.36 eV (18%) in rev-vdW-DF2, 0.74 eV (38%) in RPBE.", "On our structures, mostly of non-metals, VASP's single points repeated 133 of r²SCAN+rVV10's barriers to 0.008 eV on average (1% of their mean size), and 159 reaction energies to 0.012 eV (1%). A finer k-mesh moved such values by under 0.01 eV on average (under 1%), and by 0.17 eV at most.", "Energies are electronic ones, extrapolated to no smearing, with no zero-point, thermal or entropy terms and no spin–orbit coupling. They hold for this slab and coverage, and the slab's size wasn't varied for this case."], "values": [{"quantity": "desorption energy", "definition": "The energy that it takes to break the Ga–C bond and carry the radical to the gas, with the surface relaxed before and after. No path between the two was calculated.", "eV": {"r²SCAN+rVV10": 1.27, "HSE06-D3(BJ)": 1.33, "rev-vdW-DF2": 1.34, "RPBE": 0.91}, "agreement": "The slab's 3 methods with dispersion agree on the sign, and span 0.07 eV, or 6% of r²SCAN+rVV10's value. RPBE, without dispersion, has the same sign as r²SCAN+rVV10."}], "states": {"about": "All of these are r²SCAN+rVV10's, unless a key names another method. An atom's number is its place in the cell, and a bonded neighbour is any atom within about 1.3 times the sum of the covalent radii, which at a saddle can be a mere contact. Atoms' moments are Hirshfeld's. A slab's gap and edges are those of the whole thin slab at its k-points, surface states and underside included, so they aren't the material's own. Those points omit Γ, so they can overstate even the slab's gap, and serve only to compare states. Where a molecule has no bound empty level, its LUMO is a state of its box. The dipole is the whole cell's, and is positive where its positive end is on top.", "each": [{"state": "the surface before", "formula": "Ga₃₀P₃₀CH₁₅", "forms_relaxed_by_dft": 2, "bonded_neighbours_Å": {"Ga5": "C73 1.96, P2 2.35, P17 2.41, P3 2.45", "C73": "H76 1.09, H74 1.09, H75 1.09, Ga5 1.96"}, "bader_charges_e": {"Ga5": 1.04, "C73": -0.4}, "moments_muB": {"cell": 1.0, "P3": 0.64}, "gap_eV": {"r²SCAN+rVV10": 0.68, "HSE06-D3(BJ)": 1.13}, "band_edges_from_the_vacuum_eV": {"r²SCAN+rVV10": {"highest_filled": -5.68, "lowest_empty": -5.0}, "HSE06-D3(BJ)": {"highest_filled": -5.92, "lowest_empty": -4.78}}, "dipole_e_Å": -0.2, "positions_Å": "P2 3.82 1.11 15.18; P3 7.63 1.42 14.82; Ga5 5.56 2.68 15.14; P17 5.77 3.96 13.11; C73 5.73 3.69 16.82; H74 4.86 4.33 16.95; H75 5.77 2.97 17.64; H76 6.63 4.30 16.82"}, {"state": "the surface after", "formula": "Ga₃₀P₃₀H₁₂", "forms_relaxed_by_dft": 2, "bonded_neighbours_Å": {"Ga5": "P2 2.31, P3 2.31, P17 2.32"}, "bader_charges_e": {"Ga5": 0.84}, "gap_eV": {"r²SCAN+rVV10": 1.87, "HSE06-D3(BJ)": 2.34}, "band_edges_from_the_vacuum_eV": {"r²SCAN+rVV10": {"highest_filled": -5.8, "lowest_empty": -3.92}, "HSE06-D3(BJ)": {"highest_filled": -6.03, "lowest_empty": -3.69}}, "dipole_e_Å": -0.25, "positions_Å": "P2 3.84 1.14 15.16; P3 7.69 1.14 15.16; Ga5 5.77 2.28 14.56; P17 5.77 4.02 13.04"}, {"state": "CH₃ in the gas", "formula": "CH₃", "bonded_neighbours_Å": {"C1": "H4 1.08, H3 1.08, H2 1.08"}, "bader_charges_e": {"C1": -0.1}, "moments_muB": {"molecule": 1.0, "C1": 0.82}, "homo_lumo_gap_eV": {"r²SCAN+rVV10": 3.84, "HSE06-D3(BJ)": 4.4}}]}, "run_times": ["relaxations with the learned potential PET-MAD and D3(BJ), 2 runs (72 to 76 atoms): 25 to 27 s each on 8 vCPUs (AMD EPYC).", "r²SCAN+rVV10 relaxation in our DFT code, with the learned potential PET-MAD choosing the steps, 4 runs (72 to 76 atoms): 28 to 971 s each on 16 vCPUs (AMD EPYC, Intel Xeon).", "r²SCAN+rVV10 single point in our DFT code, with a search for lower electronic states, 4 runs (72 to 76 atoms): 75 to 304 s each on 16 vCPUs (AMD EPYC, Intel Xeon).", "rev-vdW-DF2 single point in our DFT code, with a search for lower electronic states, 2 runs (72 to 76 atoms): 55 to 115 s each on 16 vCPUs (AMD EPYC).", "RPBE single point in our DFT code, with a search for lower electronic states, 2 runs (72 to 76 atoms): 35 to 129 s each on 16 vCPUs (AMD EPYC, Intel Xeon).", "HSE06-D3(BJ) single point in our DFT code, with a search for lower electronic states (76 atoms): 622 s on 16 vCPUs (AMD EPYC).", "HSE06-D3(BJ) single point in our DFT code, with a search for lower electronic states (72 atoms): 19 s on one H100.", "ωB97M-V single point in our DFT code, with a search for lower electronic states (72 atoms): 38 s on one H200.", "r²SCAN+rVV10 relaxation of a molecule in our DFT code, with the learned potential PET-MAD choosing the steps (4 atoms): 38 s on 8 vCPUs (AMD EPYC).", "r²SCAN+rVV10 single point of a molecule in our DFT code, with a search for lower electronic states (4 atoms): 19 s on 8 vCPUs (AMD EPYC).", "rev-vdW-DF2 single point of a molecule in our DFT code, with a search for lower electronic states (4 atoms): 12 s on 8 vCPUs (AMD EPYC).", "RPBE single point of a molecule in our DFT code, with a search for lower electronic states (4 atoms): 8 s on 8 vCPUs (AMD EPYC).", "HSE06-D3(BJ) single point of a molecule in our DFT code, with a search for lower electronic states (4 atoms): 12 s on 8 vCPUs (AMD EPYC).", "ωB97M-V single point of a molecule in our DFT code, with a search for lower electronic states (4 atoms): 27 s on 8 vCPUs (AMD EPYC)."]}